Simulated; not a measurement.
{"formula": "Ti3TaN", "space_group": "C2/m", "property": "orbital make-up of the electronic states", "method": {"name": "r²SCAN, with Löwdin's projections of the states", "program": "our DFT code", "known_error": "In our tests on 61 crystals, our DFT code and VASP agreed within 0.05 eV on a centre and 1 point on a share nine times in ten, but another choice of orbitals often changes a share by 10 to 60% of itself, and typically moves a centre by 0.1 eV, or by 0.3 for an early metal's d and 0.7 for a metal's p."}, "notes": ["Our DFT code projects the states on free atoms' orbitals, made orthogonal by Löwdin's method, and our own script averages over energy, so counts and shares are approximate.", "A shell's centre is the mean energy of the middle 80% of its filled states, over all its element's atoms, and its marks are the means around their 10% and 90% points. Its count includes its share of the bonds, so a formally empty shell has one too.", "What a shell has below the lowest energy that is counted, as in the 2s bands of N, O and F, is left out, so its count can be short.", "Energies are from the Fermi level, and states are counted down to −12 eV. A shell may have gaps between its marks, so its centre is a mean and needn't be a level. Weight in a distant band can pull a mark far out, and the centre too.", "Densities of states are of both spins, and are converged to about 5%, except beside narrow peaks and in dips. Those at the Fermi level are averaged over about 0.1 eV, so beside a steep edge they take in its tail.", "The rest of the states lies in shells that aren't named, such as most elements' outer s, or in no orbital, as between the atoms. Most metals' empty p shells aren't projected on, so their neighbours' counts and shares take in part of that weight.", "These states are calculated without spin–orbit coupling, which would split Ta 5d."], "values": {"filled_shells": {"Ti 3d": {"electrons_per_atom": 2.8, "centre_eV": -1.84, "lower_mark_eV": -5.4, "upper_mark_eV": -0.3}, "Ta 5d": {"electrons_per_atom": 4.1, "centre_eV": -1.87, "lower_mark_eV": -3.1, "upper_mark_eV": -0.6}, "N 2p": {"electrons_per_atom": 4.2, "centre_eV": -5.4, "lower_mark_eV": -6.4, "upper_mark_eV": -3.9}}, "states_at_the_fermi_level_per_eV_per_atom": 0.62, "mean_states_per_eV_per_atom_in_ranges_from_the_fermi_level": {"−1.5 to 0 eV": 0.86, "−0.3 to 0 eV": 0.74, "0 to 0.3 eV": 0.81, "0 to 1.5 eV": 0.98}, "shares_at_the_fermi_level_percent": {"Ti 3d": 71, "Ta 5d": 18, "N 2p": 1, "the rest": 9}, "states_at_the_fermi_level_per_eV_per_atom_of_its_element": {"Ti 3d": 0.74, "Ta 5d": 0.57, "N 2p": 0.046}}, "structure": {"cell": {"a": 9.691, "b": 4.137, "c": 8.114, "beta": 115.57}, "sites": [["Ti", "4i", 0.1108, 0, 0.1832], ["Ti", "4i", 0.1214, 0, 0.678], ["Ti", "4i", 0.3603, 0, 0.0619], ["Ta", "4i", 0.3634, 0, 0.5464], ["N", "4i", 0.1237, 0, 0.9366]], "relaxed_in": "r²SCAN", "starting_structure": "a calculated one from the Alexandria database"}, "ground_state": {"method": "r²SCAN", "program": "our DFT code", "energy_above_hull_meV_per_atom": 82, "magnetic_order": "none"}, "notes_on_the_results": {"notes": ["Within 1.5 eV of the Fermi level the density of states, per eV and atom and averaged over about 0.1 eV, is highest (1.11) at +1.25 eV. Within 1.5 eV of the Fermi level it is lowest (0.57) at −0.05 eV."]}, "run_times": {"this_property": ["Our DFT code, r²SCAN single point with density of states (10 atoms, 10×10×10 k-mesh, 18×18×18 k-mesh for the density of states): 76 s on 16 vCPUs (AMD EPYC)."]}}